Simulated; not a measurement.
{"formula": "Fe3S8", "space_group": "R-3", "property": "Bader charges", "method": {"name": "r²SCAN, with Bader's analysis of the density", "program": "our DFT code", "known_error": "In our tests on over 100 crystals, our DFT code's and VASP's mean charges of an element differed by 0.01 e in the median, and by about 0.3 e at most, in perchlorates, where our DFT code's match a calculation with all the electrons."}, "notes": ["Sites are numbered by element in the order of the structure's list, and are given only where an element's atoms differ by 0.05 e or more.", "A Bader charge is not an oxidation state: in a salt it's usually smaller, and in an alloy it also counts how the atoms share the space.", "Our own script averages the atoms' charges, and gives any maximum of the density on a bond between two like atoms of a non-metal or metalloid to those atoms.", "Electrons between the atoms, as in an electride, count as an atom's unless the density has a maximum there.", "The remaining notes are on the crystal's structure and ground state.", "Without a U, r²SCAN can turn an insulating sulfide or selenide with moments into a metal, as r²SCAN did GaV₄S₈ in our tests, though most such metals had no gap in HSE06 either.", "r²SCAN can give a metal moments that are too large, or that the real one lacks, and can choose the wrong order."], "structure": {"cell": {"a": 7.786, "c": 9.434}, "sites": [["Fe", "9d", 0.5, 0, 0.5], ["S", "6c", 0, 0, 0.115], ["S", "18f", 0.0204, 0.2726, 0.3654]], "relaxed_in": "r²SCAN", "starting_structure": "a calculated one from the Alexandria database"}, "values": {"mean_charges_e": {"Fe": 0.87, "S": -0.33}, "charges_of_unlike_sites_e": {"S1": -0.37, "S2": -0.31}, "mean_basin_volumes_Å3": {"Fe": 9.2, "S": 17.2}}, "ground_state": {"method": "r²SCAN", "program": "our DFT code", "energy_above_hull_meV_per_atom": 77, "magnetic_order": "ferromagnetic"}, "run_times": {"this_property": ["Our DFT code, r²SCAN single point with Bader charges (11 atoms, 800 k-points, spin-polarised): 34 s on 16 vCPUs (AMD EPYC)."]}}